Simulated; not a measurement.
{"formula": "NaHgAuSe2", "space_group": "Pccm", "property": "Mössbauer parameters", "of": {"nucleus": "197Au"}, "method": {"name": "r²SCAN+rVV10", "program": "dft", "known_error": "Those of linear gold(I) were 11 to 38% too small, and those of square-planar gold(III) up to 1.9 mm/s off, most of all where the measured one is near zero."}, "notes": ["Spin–orbit coupling is left out, which can move the gradients at and beside Hg and Au. In our tests it moved some heavy elements' by next to nothing, and Bi's in Bi₂Se₃ by over half.", "The line was fitted to shifts from −1.47 to +2.45 mm/s, so one outside that range may be further off.", "The remaining notes are on the crystal's structure and ground state.", "The gap in r²SCAN+rVV10 is typically 20 to 30% too narrow, by our tests."], "structure": {"cell": {"a": 5.133, "b": 6.685, "c": 7.413}, "sites": [["Na", "2e", 0, 0, 0.25], ["Hg", "2h", 0.5, 0.5, 0.25], ["Au", "2d", 0.5, 0, 0], ["Se", "4q", 0.2223, 0.2948, 0]], "relaxed_in": "r²SCAN+rVV10", "starting_structure": "a calculated one from the Alexandria database"}, "values": {"sites": {"Au": {"isomer_shift_mm_per_s": null, "quadrupole_splitting_mm_per_s": -5.79, "Vzz_1e21_V_per_m2": -54.6, "asymmetry": 0.01, "Vzz_axis": "towards a neighbouring Se"}}}, "ground_state": {"method": "r²SCAN+rVV10", "program": "dft", "energy_above_hull_meV_per_atom": 44, "magnetic_order": "none"}, "notes_on_the_results": {"notes": ["The parameters are for atoms at rest. Velocities are for the γ ray of 77.3 keV. The splitting has the sign of eQVzz, for the ground level's tabulated quadrupole moment Q of +547 mb (Stone, IAEA, INDC(NDS)-0833, 2021).", "At Au the isomer shift comes out as +3.47 mm/s.", "By Löwdin's projections in the DFT code, Au's d orbitals hold 9.72 electrons, and dxy + dx²−y² − (dxz + dyz)/2 − dz² is +0.22, with z along the axis of Vzz. These counts move charge from anions to cations, so they compare only between sites with like neighbours, and to about 0.03 electron. A positive imbalance makes Vzz more positive, but uneven p orbitals, which aren't counted, often outweigh it.", "The isomer shift is against a source in Pt, from the density at the nucleus by a straight line that is fitted to the measured shifts of 12 sites. It misses those by nearly a fifth of their range, so the shift isn't given as a value.", "The remaining notes are on the crystal's structure and ground state.", "The crystal's relaxation began in space group P2/c with 10 atoms in the primitive cell, and ended within 0.03 Å of the higher symmetry of space group Pccm."]}, "run_times": {"this_property": ["r²SCAN+rVV10 single point with electric field gradients (10 atoms, 144 k-points): 42 s on 4 vCPUs (Intel Xeon).", "r²SCAN+rVV10 single point (10 atoms, 144 k-points): 50 s on 4 vCPUs (Intel Xeon).", "Together these used 6.1 vCPU-minutes."]}}